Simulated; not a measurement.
{"formula": "YZr2NiCu2Al3", "space_group": "Amm2", "property": "optical response and colour of a metal", "method": {"name": "r²SCAN", "program": "dft", "known_error": "In our tests on 21 metals, its reflectance near 633 nm missed the measured one by 4 percentage points in the median, but by 19 to 28 in copper, TiN and AuAl₂, and in an earlier test by 38 in VN."}, "notes": ["The spectrum is that of independent particles, without local fields or spin–orbit coupling. The free electrons' damping isn't calculated, but taken as 0.1 eV. The transitions between bands are smeared by 0.1 eV, and their lifetimes, which would smooth peaks and dips, are left out.", "A reflectance is a flat surface's at normal incidence, and the colour is that of its mirror reflection in daylight. They and ε are means over polarisations. The film is free-standing and has that mean ε, and the sunlight is AM1.5G. The sphere is far smaller than the wavelength, and a value for a range is a mean over photon energy.", "r²SCAN puts the filled d bands of Cu too high, so any transitions from them begin too low, in a true metal by some tenths of an eV.", "The lowest plasmon is taken as the first energy at which ε₁ rises through zero with an ε₂ under 2, or under 5 if that zero is sharp. The strongest peak of energy loss can lie far higher. Over 8 eV ε₁ often grazes zero, so the plasmon can be many eV wide, and another zero could have counted. Its energy hasn't been tested against measurement."], "structure": {"cell": {"a": 4.027, "b": 11.481, "c": 6.632}, "sites": [["Y", "2a", 0, 0, 0], ["Zr", "4d", 0, 0.204, 0.3856], ["Ni", "2a", 0, 0, 0.5762], ["Cu", "4e", 0.5, 0.1713, 0.0907], ["Al", "2b", 0.5, 0, 0.3524], ["Al", "4e", 0.5, 0.1221, 0.7038]], "relaxed_in": "r²SCAN", "starting_structure": "a calculated one from the Open Quantum Materials Database"}, "values": {"unscreened_plasma_energy_of_free_electrons_eV": 2.91, "least_unscreened_plasma_energy_over_polarisations_eV": 2.59, "polarisation_of_plasmon_and_onset": "along a", "lowest_plasmon_eV": 15.16, "interband_onset_eV": null, "reflectance_percent": {"450 nm": 53, "550 nm": 52, "633 nm": 53, "650 nm": 53}, "permittivity_at_633_nm": {"ε1": 0.73, "ε2": 20}, "interband_ε2": {"0.5 eV": 62, "0.75 eV": 44, "1 eV": 32, "1.25 eV": 27, "1.5 eV": 25, "2 eV": 20, "3 eV": 12, "5 eV": 8.9}, "colour_CIELAB": {"L*": 77, "a*": 1, "b*": 0, "C*": 1}, "sunlight_absorbed_by_an_opaque_piece_percent": 44, "daylight_through_a_10_nm_film_percent": 24, "width_of_hyperbolic_range_eV": 0.0, "absorption_of_a_small_sphere_in_water_um2_per_um3": {"400 to 700 nm": 16, "700 to 1350 nm": 5.7}, "mean_interband_ε2_from_800_to_2500_nm": 35}, "ground_state": {"method": "r²SCAN", "program": "dft", "energy_above_hull_meV_per_atom": 28, "magnetic_order": "none"}, "notes_on_the_results": {"notes": ["The free electrons' plasma energy is 2.91 eV (3.4 along a, 2.7 along b and 2.6 along c). The plasmon is given for light polarised along a, where the crystal conducts best. That polarisation's ε₁ first rises through zero at 1.42 eV, but with an ε₂ of 14 that is too damped to count as a plasmon. The lowest zero that is sharp, or has little loss, is the plasmon at 15.16 eV.", "For light polarised along a, the ε₂ of the transitions between bands is already over 1 at 0.3 eV, the lowest energy that is looked at, so no onset is given. A clear window, in which it stays under 1 just above the plasmon, is looked for only where the plasmon lies under 5 eV.", "At 633 nm, by axis, ε is 4.3 + 17i along a, −0.90 + 24i along b and −1.3 + 19i along c. Depending on the polarisation, it reflects 47% along a, 57% along b and 54% along c, a contrast of 10 points.", "The absorption of a small sphere of it in water has no strong, clear peak between 0.5 and 5 eV, but rises to 53 μm² per μm³ by 5 eV. The sphere's plasmon needs ε₁ near −3.5 and a small ε₂.", "From 1.47 eV to 4.22 eV, ε₁ is negative for one polarisation and positive for another, and that is the widest of several such stretches. But to count as hyperbolic it has to be larger in size than ε₂ in both, and no such range is 0.05 eV wide. Within that stretch it comes nearest at 3.54 eV, where ε is 2.7 + 12i along a, −2.9 + 13i along b and −1.3 + 9.7i along c."]}, "run_times": {"this_property": ["r²SCAN single point with independent-particle optics (9 atoms, 384 k-points, 96-point k-mesh for the optics, 117 bands, k·p interpolation between the k-points): 78 s on 4 vCPUs (AMD EPYC)."]}}